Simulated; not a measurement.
{"formula": "Cs2K2ZnBi2", "space_group": "R-3m", "property": "refractive index and optical absorption", "method": {"name": "r²SCAN with spin–orbit coupling, by independent particles, with the shift that would give HSE06's gap without the coupling, and without excitons, local fields or phonons", "program": "dft", "known_error": "In our tests it missed 15 measured gaps of compounds of Tl, Pb or Bi by 0.4 eV on average, mostly too low, and eight refractive indices were 4% too high."}, "notes": ["Each transition is smeared by 0.1 eV, which limits how well an onset is placed.", "The remaining notes are on the crystal's structure and ground state.", "Without spin–orbit coupling, the gap in r²SCAN+rVV10 of a compound of Pb, Bi or Po can be far wider than the real one, as it is in PbTe and Bi₂Te₃.", "With spin–orbit coupling a gap in r²SCAN+rVV10 is usually too narrow, so it needn't be nearer the real one than the gap without."], "values": {"refractive_index_at_long_wavelengths": 2.54, "electronic_permittivity": 6.46, "refractive_index_at_589_nm": 3.13, "refractive_index_at_589_nm_by_polarisation": {"across c": 2.77, "along c": 3.79}, "birefringence_at_long_wavelengths": 0.568, "birefringence_at_589_nm": 1.018, "abbe_number": null, "onset_of_direct_absorption_at_1_per_μm_eV": 1.41, "onset_above_band_gap_eV": 0.52, "onset_of_direct_absorption_at_10_per_μm_eV": 1.86, "direct_absorption_at_589_nm_per_μm": 18, "efficiency_of_an_ideal_solar_cell_0.5_μm_thick_by_direct_absorption_percent": 19.1}, "structure": {"cell": {"a": 6.341, "c": 28.918}, "sites": [["Cs", "6c", 0, 0, 0.3709], ["K", "6c", 0, 0, 0.2091], ["Zn", "3a", 0, 0, 0], ["Bi", "6c", 0, 0, 0.0882]], "relaxed_in": "r²SCAN+rVV10", "starting_structure": "a calculated one from the Open Quantum Materials Database"}, "ground_state": {"method": "r²SCAN+rVV10", "program": "dft", "energy_above_hull_meV_per_atom": 20, "magnetic_order": "none"}, "notes_on_the_results": {"notes": ["Every transition is moved up by 0.14 eV, which without the coupling would make the least direct gap 1.30 eV, as in HSE06. The coupling narrows r²SCAN's least direct gap by 0.40 eV, to 0.76 eV, which the shift makes 0.90 eV. It narrows r²SCAN's band gap by 0.24 eV, and the same change turns the 1.13 eV in HSE06 into 0.88 eV.", "Direct absorption that is under 1 per μm, but can still matter in a thick piece, begins at the least direct gap of 0.90 eV.", "The polarisations' onsets lie close together: their spread, from where one reaches 1 per μm to where all do, is 0.01 eV.", "Up to 8 eV, the mean ε₂, smoothed by 0.1 eV, has peaks of 8.6 at 3.2 eV, 4.6 at 4.3 eV and 3.6 at 5.5 eV.", "Light of 589 nm lies above the direct gap, so the index there is the real part of a complex one, which we haven't tested and which can change fast with the wavelength. The mean index doesn't rise from 656 nm to 486, where it is 3.30 and 2.91, so it has no Abbe number.", "Sunlight (AM1.5G) offers 52.1 mA/cm² above the band gap of 0.88 eV, of which a film 500 nm thick on a mirror, with no reflection at its front, absorbs 35.3. With only the radiative loss of a perfect absorber with that gap, a film's efficiency would be 19.1%.", "Without the coupling, by the same functional and shift, absorption would reach 1 per μm at 1.73 eV, which is 0.60 eV above its band gap of 1.13 eV; the spread between polarisations would be 0.10 eV; at 589 nm the absorption would be 7.2 per μm and the index 3.38; a film's efficiency would be 18.1%."]}, "run_times": {"this_property": ["r²SCAN single point, 2 runs (7 atoms): 8 s (32 k-points) and 13 s (108 k-points) on 4 vCPUs (Intel Xeon).", "r²SCAN single point with band energies, 2 runs (7 atoms, 108 k-points): 13 s (bands at 9 k-points) and 21 s (bands at 48 k-points) on 4 vCPUs (Intel Xeon).", "HSE06 single point with band energies (7 atoms, 49 k-points, bands at 3 k-points): 24 s on 16 vCPUs (Intel Xeon).", "r²SCAN+SOC single point with band energies (7 atoms, 49 k-points, with a search for the band edges over many further k-points): 8 s on 16 vCPUs (Intel Xeon).", "r²SCAN+SOC single point with independent-particle optics (7 atoms, 108 k-points, 2,916-point k-mesh for the optics, 188 bands): 8.6 min on 16 vCPUs (Intel Xeon).", "r²SCAN single point with independent-particle optics (7 atoms, 108 k-points, 2,916-point k-mesh for the optics, 94 bands): 37 s on 16 vCPUs (Intel Xeon).", "r²SCAN single point with independent-particle optics (7 atoms, 108 k-points, 94 bands, k·p interpolation between the k-points): 68 s on 4 vCPUs (Intel Xeon).", "Together these used 2.7 vCPU-hours."]}}